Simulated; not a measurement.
{"formula": "ScZrP", "space_group": "Pnma", "property": "Bader charges", "method": {"name": "r²SCAN, with Bader's analysis of the density", "program": "our DFT code", "known_error": "In our tests on over 100 crystals, our DFT code's and VASP's mean charges of an element differed by 0.01 e in the median, and by about 0.3 e at most, in perchlorates, where our DFT code's match a calculation with all the electrons."}, "notes": ["A Bader charge is not an oxidation state: in a salt it's usually smaller, and in an alloy it also counts how the atoms share the space.", "Our own script averages the atoms' charges, and gives any maximum of the density on a bond between two like atoms of a non-metal or metalloid to those atoms.", "Electrons between the atoms, as in an electride, count as an atom's unless the density has a maximum there."], "caution": "The crystal's structure or ground state is in some doubt; see the notes after the results.", "structure": {"cell": {"a": 6.913, "b": 3.779, "c": 8.385}, "sites": [["Sc", "4c", 0.1356, 0.25, 0.0582], ["Zr", "4c", 0.038, 0.25, 0.6641], ["P", "4c", 0.2505, 0.25, 0.3585]], "relaxed_in": "r²SCAN", "starting_structure": "a calculated one from the Alexandria database"}, "values": {"mean_charges_e": {"Sc": 1.24, "Zr": 0.89, "P": -2.13}, "mean_basin_volumes_Å3": {"Sc": 11.7, "Zr": 18.7, "P": 24.4}}, "ground_state": {"method": "r²SCAN", "program": "our DFT code", "energy_above_hull_meV_per_atom": 57, "magnetic_order": "ferromagnetic", "kind_of_order_is_decided_in_this_method": false}, "notes_on_the_results": {"notes": ["The remaining notes are on the crystal's structure and ground state.", "Another structure of this formula, one from Alexandria in space group P-62m, lies 39 meV per atom below the crystal.", "The magnetic order is undecided, since the lowest states are too close to rank with confidence. DFT often gives a metal weak moments that the real one lacks, so this one's may not be real."]}, "run_times": {"this_property": ["Our DFT code, r²SCAN single point with Bader charges (12 atoms, 396 k-points, spin-polarised): 26 s on 16 vCPUs (AMD EPYC)."]}}